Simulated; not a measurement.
{"formula": "Ba2AgF8", "space_group": "Immm", "property": "magnetocrystalline anisotropy and orbital moments", "method": {"name": "r²SCAN with spin–orbit coupling, by second variation with a local stand-in for r²SCAN's exchange–correlation kernel in the spins' response", "program": "dft", "known_error": "Our tests hardly cover such a crystal, and so don't give its error."}, "notes": ["Orbital moments are means over a site's atoms, within atomic spheres, in second variation, and positive where parallel to the atom's spin.", "The finest k-mesh has 240 points, with 185 empty bands and a smearing of 0.05 eV.", "The anisotropy is for 0 K, and includes the dipolar energy. We haven't tested the orbital moments against measurements.", "The remaining notes are on the crystal's structure and ground state.", "Where the moments lie on non-metals, the gap in r²SCAN can be far narrower than a hybrid functional's.", "r²SCAN can choose the wrong magnetic order, or give one to a crystal that really has none."], "caution": "Some of these results are doubtful; see the notes after them.", "structure": {"cell": {"a": 4.692, "b": 5.313, "c": 13.539}, "sites": [["Ag", "2a", 0, 0, 0], ["Ba", "4i", 0, 0, 0.3189], ["F", "4h", 0, 0.1891, 0.5], ["F", "4j", 0.5, 0, 0.2204], ["F", "8l", 0, 0.2412, 0.1072]], "relaxed_in": "r²SCAN", "starting_structure": "a calculated one from the Alexandria database"}, "values": {"anisotropy_constant_MJ_per_m3": 0.02, "anisotropy_energy_meV_per_magnetic_atom": 0.011, "easy_axis": "b", "hard_axis": "[1 0 −0.02]", "direction_is_clear_of_the_known_error": false, "orbital_moments_μB": {"spins along b": {"F1": 0.0}, "spins along [0.20 0 1]": {"F1": 0.005}}}, "ground_state": {"method": "r²SCAN", "program": "dft", "energy_above_hull_meV_per_atom": 40, "magnetic_order": "antiferromagnetic"}, "notes_on_the_results": {"notes": ["In the calculated order, spins are parallel out to 3.30 Å, and opposed in all of the F1–F1 pairs at 4.69 Å and in all at 5.10 Å. An element's sites are numbered as they come in the structure. The real crystal's pattern can be another.", "These values may be far off, even in sign, since it is an insulator in which F's moment isn't that of a d shell.", "Spin–orbit coupling is added to the collinear state by second variation. In r²SCAN the spin moments within atomic spheres are F1 ±0.47 μB. Without spin–orbit coupling, and on a rough k-mesh, the gap is about 1.5 eV.", "The easiest direction comes out as b. Spins along [0.20 0 1] cost 0.0106 meV per magnetic atom more, and along [1 0 −0.02], the hardest, 0.0123. The barrier between the first two is K = 0.0201 MJ/m³. K is less than semilocal functionals usually miss by in an insulator, so which direction is easier isn't settled. The order has less symmetry than the crystal, and this is for the domain whose spins are reversed by the shortest step along [1 1 −1] and kept by that along [111].", "In meV per magnetic atom, the energy along [0.20 0 1] less that along b is made of +0.0071 from spin–orbit coupling in second variation and +0.0034 from the dipolar fields of every atom's moment, an anion's too (without a sample's shape). Half the change in each element's spin–orbit energy is Ag −0.0002, Ba −0.0002, F +0.0075. That splits what two elements cause together equally between them, and would add up to the first part if second order were exact.", "The remaining notes are on the crystal's structure and ground state.", "Started from a learned potential's guess instead, DFT relaxes the crystal into another form, with space group C2/m and 15.28 Å³ per atom, which is 29 meV per atom lower, and which the energy above the hull doesn't count."]}, "run_times": {"this_property": ["r²SCAN single point with force-theorem magnetic anisotropy, 2 runs (22 atoms, 30 k-points, spin-polarised): 34 s and 1.8 min (240-point k-mesh for the non-self-consistent bands) on 16 vCPUs (AMD EPYC).", "pymatgen, Ewald sums of magnetic dipoles: 2 s on 4 vCPUs (Intel Xeon).", "Together these used 38 vCPU-minutes."]}}